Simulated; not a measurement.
{"formula": "K2TlRhCl6", "space_group": "R-3", "property": "refractive index and optical absorption", "method": {"name": "r²SCAN+rVV10 by independent particles, moved to HSE06's gap, without excitons, local fields, phonons or spin–orbit coupling", "program": "dft", "known_error": "In our tests on 54 crystals with direct gaps over 1.2 eV, it missed the refractive index measured below the gap by 3% on average, while Abbe numbers were about a quarter too high, and absorption near the edge was often only half the measured."}, "notes": ["If p, d or f levels of Tl form a band edge, spin–orbit coupling mixes them, which can brighten a weak or forbidden transition, though not one that parity forbids.", "If this gap lies between the filled and the empty d levels of Rh, excitations within that shell can absorb light far below it.", "The onsets share the error of HSE06's gap. In our tests on 13 compounds of Ru, Rh or Os without moments, to which it gave under 2.3 eV, HSE06's gap was always wider than the measured one, by 0.35 eV on average.", "In our tests on five halides of Tl or Pb, HSE06's gap with the coupling was 0.4 to 1.0 eV narrower than the measured one.", "Coordinates of k are in the reciprocal axes of the conventional cell.", "The remaining notes are on the crystal's structure and ground state.", "In our tests on compounds of Rh, Ir, Pd, Pt or Au with oxygen or a halogen, the gap in r²SCAN+rVV10 was typically 30 to 50% narrower than HSE06's, which may itself be too wide."], "caution": "Some of these results are doubtful; see the notes after them.", "structure": {"cell": {"a": 7.578, "c": 16.68}, "sites": [["K", "6c", 0, 0, 0.2613], ["Tl", "3a", 0, 0, 0], ["Rh", "3b", 0, 0, 0.5], ["Cl", "18f", 0.049, 0.2763, 0.5803]], "relaxed_in": "r²SCAN+rVV10", "starting_structure": "a calculated one from the Alexandria database"}, "values": {"refractive_index_at_long_wavelengths": 1.99, "electronic_permittivity": 3.96, "refractive_index_at_589_nm": 2.12, "refractive_index_at_589_nm_by_polarisation": {"across c": 2.14, "along c": 2.07}, "birefringence_at_long_wavelengths": 0.049, "birefringence_at_589_nm": 0.07, "abbe_number": 7.8, "onset_of_direct_absorption_at_1_per_μm_eV": 2.94, "onset_above_band_gap_eV": 0.0, "onset_of_direct_absorption_at_10_per_μm_eV": 3.07, "direct_absorption_at_589_nm_per_μm": 0, "efficiency_of_an_ideal_solar_cell_0.5_μm_thick_by_direct_absorption_percent": 5.3}, "ground_state": {"method": "r²SCAN+rVV10", "program": "dft", "energy_above_hull_meV_per_atom": 42, "magnetic_order": "none"}, "notes_on_the_results": {"notes": ["Every transition is moved up by 1.01 eV, which makes the least direct gap 2.94 eV, as in HSE06. That is also its band gap.", "The transition across r²SCAN+rVV10's least direct gap, at a point near k = (0.22, 0, 1.22), is weak: its Kane energy 2|p|²/m is 0.28 eV, as a mean over polarisations (0.40 across c and 0.02 along c). The first transition at that point whose mean Kane energy is 1 eV or more lies 0.75 eV higher.", "The polarisations' onsets lie close together: their spread, from where one reaches 1 per μm to where all do, is 0.05 eV.", "Up to 10 eV, the mean ε₂, smoothed by 0.1 eV, has peaks of 3.4 at 3.7 eV, 4.2 at 4.7 eV, 3.6 at 6.7 eV and 2.0 at 7.9 eV.", "Sunlight (AM1.5G) offers 2.2 mA/cm² above the band gap of 2.94 eV, of which a film 500 nm thick on a mirror, with no reflection at its front, absorbs 2.2. With only the radiative loss of a perfect absorber with that gap, a film's efficiency would be 5.3%.", "Spin–orbit coupling, which is left out, narrows the least direct gap by 0.07 eV, and may move the onsets by as much."]}, "run_times": {"this_property": ["HSE06 single point with band energies (10 atoms, 50 k-points, bands at 3 k-points): 27 s on 16 vCPUs (Intel Xeon).", "r²SCAN+rVV10 single point with independent-particle optics (10 atoms, 4×4×4 k-mesh, 100 bands, k·p interpolation between the k-points): 39 s on 4 vCPUs (Intel Xeon).", "r²SCAN+rVV10 single point with independent-particle optics (10 atoms, 4×4×4 k-mesh, 1 k-point for the optics, 24 empty bands): 20 s on 4 vCPUs (Intel Xeon).", "Together these used 11 vCPU-minutes."]}}